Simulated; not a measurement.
{"series": "Crystals of M2(C4H14NSi2)4 (C4H14NSi2 is C[SiH](C)[N-][SiH](C)C)", "what_changes": "the metal M, or the crystal's form", "about": "These values are gathered from the members' own records, and the series may have further members that aren't given here. A pair of members is compared in the methods that have both. The methods disagree on it if two put it in opposite orders, each by more than any stated margin, and it's otherwise too close to tell if one is within that margin. Signs are counted likewise. A percentage is null where the mean size is within the margin. Agreement between methods doesn't show that they're right.", "quantities": [{"quantity": "the static energy of sublimation, in kJ/mol", "methods_and_checks": ["Plane-wave PAW DFT in VASP 6.6.1, at 520 eV, without spin–orbit coupling. rev-vdW-DF2 relaxed the crystal, with its cell and in its starting symmetry unless a mode at Γ proved clearly unstable, and the free molecule. r²SCAN-D4, r²SCAN+rVV10 and, in all but the dearest crystals, PBE0-D4 are single points on those structures. The compound is taken to stay this crystal and to evaporate whole: melting, other crystal forms, the loss of a ligand and decomposition weren't calculated, so a value doesn't show that it can be sublimed. In a check against measurements, rev-vdW-DF2 met our marks for enthalpies and temperatures, but missed our mark for changes between like compounds. They're mostly halides, carbonyls, cyclopentadienyls and β-diketonates, with no amide or alkoxide. Some vibrations, single points and gases' shapes were redone after its first scores. On 69 measured crystals the enthalpy's mean error was 13% in rev-vdW-DF2, 13% in r²SCAN-D4, 19% in r²SCAN+rVV10 and 11% in PBE0-D4, with biases of +8%, +3%, +17% and +3%. Part of that is the measurements', as two of one compound differ by 13% on average, in the 39 that have several. In rev-vdW-DF2 the change between 92 like pairs was off by 14 kJ/mol (81% of its mean size), with the right sign in 40 of the 53 changes of 10 kJ/mol or more. On 29, the kelvins at which a measured pressure is reached were off by 8%, 12%, 8% and 12%, in that order of methods, and the pressures by a mean 1.0, 1.6, 1.0 and 1.7 powers of ten. For the 16 metal-organics, hypothetical packings included, log10 of the calculated pressure over the measured one averaged +1.2, +1.9, +0.1 and +2.4, and 9 M(acac)3's entropies of sublimation were 12 to 20% too high, which r²SCAN+rVV10's high enthalpies offset. Hypothetical packings were off by 24% in 25 enthalpies and 15% in 6 temperatures, in rev-vdW-DF2. The worst temperature, ZrBr4's, was off by -44%."], "members": [{"member": "Mn2(C4H14NSi2)4 in P-1, COD 4338216", "note": "In the relaxed crystal Mn to Mn (bridged, and perhaps no bond) is over 4% from the measured length, so the spin, the functional or the measured structure may be wrong. Free Mn2(C4H14NSi2)4 has 2 modes under 15 cm⁻¹ in size. Unless it's only a group's turning, such a mode swings too far in the harmonic model, and each may overstate the pressure two to four times.", "rev-vdW-DF2": 168.7, "r²SCAN-D4": 151.2, "r²SCAN+rVV10": 169.1, "PBE0-D4": 152.0}, {"member": "Fe2(C4H14NSi2)4 in P-1, COD 4325811", "note": "In the relaxed crystal Fe to Fe (bridged, and perhaps no bond) is over 4% from the measured length, so the spin, the functional or the measured structure may be wrong.", "rev-vdW-DF2": 167.9, "r²SCAN-D4": 148.1, "r²SCAN+rVV10": 166.6, "PBE0-D4": 149.2}], "agreement": {"margin": 2.0, "all methods": {"on_each_member's_sign": {"agree": 2, "disagree": 0}, "on_each_pair's_order": {"agree": 0, "disagree": 0, "too_close_to_tell": 1}}, "r²SCAN-D4 against rev-vdW-DF2": {"on_each_member's_sign": {"agree": 2, "disagree": 0}, "on_each_pair's_order": {"agree": 0, "disagree": 0, "too_close_to_tell": 1}, "mean_difference": -18.7, "mean_absolute_difference_as_percent_of_the_mean_size": 11.1, "mean_absolute_difference_in_changes_between_members_as_percent_of_their_mean_size": null}, "r²SCAN+rVV10 against rev-vdW-DF2": {"on_each_member's_sign": {"agree": 2, "disagree": 0}, "on_each_pair's_order": {"agree": 0, "disagree": 0, "too_close_to_tell": 1}, "mean_difference": -0.45, "mean_absolute_difference_as_percent_of_the_mean_size": 0.5, "mean_absolute_difference_in_changes_between_members_as_percent_of_their_mean_size": null}, "PBE0-D4 against rev-vdW-DF2": {"on_each_member's_sign": {"agree": 2, "disagree": 0}, "on_each_pair's_order": {"agree": 0, "disagree": 0, "too_close_to_tell": 1}, "mean_difference": -17.7, "mean_absolute_difference_as_percent_of_the_mean_size": 10.5, "mean_absolute_difference_in_changes_between_members_as_percent_of_their_mean_size": null}}}, {"quantity": "the temperature at which the crystal's vapour pressure is 133 Pa, in K", "methods_and_checks": ["Plane-wave PAW DFT in VASP 6.6.1, at 520 eV, without spin–orbit coupling. rev-vdW-DF2 relaxed the crystal, with its cell and in its starting symmetry unless a mode at Γ proved clearly unstable, and the free molecule. r²SCAN-D4, r²SCAN+rVV10 and, in all but the dearest crystals, PBE0-D4 are single points on those structures. The compound is taken to stay this crystal and to evaporate whole: melting, other crystal forms, the loss of a ligand and decomposition weren't calculated, so a value doesn't show that it can be sublimed. Every method shares rev-vdW-DF2's harmonic vibrations. The crystal has no thermal expansion or disorder, which overstates the entropy of sublimation and the pressure. The gas is ideal, with one conformer and any mirror image. Above its melting point the real pressure is the liquid's, which is lower. In a check against measurements, rev-vdW-DF2 met our marks for enthalpies and temperatures, but missed our mark for changes between like compounds. They're mostly halides, carbonyls, cyclopentadienyls and β-diketonates, with no amide or alkoxide. Some vibrations, single points and gases' shapes were redone after its first scores. On 69 measured crystals the enthalpy's mean error was 13% in rev-vdW-DF2, 13% in r²SCAN-D4, 19% in r²SCAN+rVV10 and 11% in PBE0-D4, with biases of +8%, +3%, +17% and +3%. Part of that is the measurements', as two of one compound differ by 13% on average, in the 39 that have several. In rev-vdW-DF2 the change between 92 like pairs was off by 14 kJ/mol (81% of its mean size), with the right sign in 40 of the 53 changes of 10 kJ/mol or more. On 29, the kelvins at which a measured pressure is reached were off by 8%, 12%, 8% and 12%, in that order of methods, and the pressures by a mean 1.0, 1.6, 1.0 and 1.7 powers of ten. For the 16 metal-organics, hypothetical packings included, log10 of the calculated pressure over the measured one averaged +1.2, +1.9, +0.1 and +2.4, and 9 M(acac)3's entropies of sublimation were 12 to 20% too high, which r²SCAN+rVV10's high enthalpies offset. Hypothetical packings were off by 24% in 25 enthalpies and 15% in 6 temperatures, in rev-vdW-DF2. The worst temperature, ZrBr4's, was off by -44%."], "members": [{"member": "Mn2(C4H14NSi2)4 in P-1, COD 4338216", "note": "In the relaxed crystal Mn to Mn (bridged, and perhaps no bond) is over 4% from the measured length, so the spin, the functional or the measured structure may be wrong. Free Mn2(C4H14NSi2)4 has 2 modes under 15 cm⁻¹ in size. Unless it's only a group's turning, such a mode swings too far in the harmonic model, and each may overstate the pressure two to four times.", "rev-vdW-DF2": 472.0, "r²SCAN-D4": 423.0, "r²SCAN+rVV10": 474.0, "PBE0-D4": 425.0}, {"member": "Fe2(C4H14NSi2)4 in P-1, COD 4325811", "note": "In the relaxed crystal Fe to Fe (bridged, and perhaps no bond) is over 4% from the measured length, so the spin, the functional or the measured structure may be wrong.", "rev-vdW-DF2": 484.0, "r²SCAN-D4": 428.0, "r²SCAN+rVV10": 479.0, "PBE0-D4": 429.0}], "agreement": {"margin": 5.0, "all methods": {"on_each_member's_sign": {"agree": 2, "disagree": 0}, "on_each_pair's_order": {"agree": 0, "disagree": 0, "too_close_to_tell": 1}}, "r²SCAN-D4 against rev-vdW-DF2": {"on_each_member's_sign": {"agree": 2, "disagree": 0}, "on_each_pair's_order": {"agree": 0, "disagree": 0, "too_close_to_tell": 1}, "mean_difference": -52.5, "mean_absolute_difference_as_percent_of_the_mean_size": 11.0, "mean_absolute_difference_in_changes_between_members_as_percent_of_their_mean_size": 58.3}, "r²SCAN+rVV10 against rev-vdW-DF2": {"on_each_member's_sign": {"agree": 2, "disagree": 0}, "on_each_pair's_order": {"agree": 0, "disagree": 0, "too_close_to_tell": 1}, "mean_difference": -1.5, "mean_absolute_difference_as_percent_of_the_mean_size": 0.7, "mean_absolute_difference_in_changes_between_members_as_percent_of_their_mean_size": 58.3}, "PBE0-D4 against rev-vdW-DF2": {"on_each_member's_sign": {"agree": 2, "disagree": 0}, "on_each_pair's_order": {"agree": 0, "disagree": 0, "too_close_to_tell": 1}, "mean_difference": -51.0, "mean_absolute_difference_as_percent_of_the_mean_size": 10.7, "mean_absolute_difference_in_changes_between_members_as_percent_of_their_mean_size": 66.7}}}]}